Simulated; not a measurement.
{"material": "amorphous Ga₀.₇Si₀.₃O₁.₆₅ on 4H-SiC", "family": "amorphous insulators on GaN and silicon carbide", "design": {"channel": "4H-SiC", "host": "Ga", "guest": "Si", "share": 0.3, "nitrogen": 0}, "what": "one periodic stack of amorphous Ga₀.₇Si₀.₃O₁.₆₅ and 4H-SiC(0001), with two interfaces", "formula": "Ga30C120H24O83Si133", "method": "Quenched from the melt with the learned potential PET-MAD, and partly relaxed in r²SCAN with the channel's inner planes held. The barriers use this stack's line-up, HSE06 edges for the channel, and dielectric-dependent PBE0 edges for the vibrating glass. The channel is two mirrored halves, whose backs are capped with hydrogen and face each other across a gap.", "check_against_measurements": {"summary": "Barriers for holes were compared with 18 photoemission values from three groups, mostly of simple oxides on GaN. A change of insulator within one group's values was 0.63 eV off, against 1.03 eV for predicting no change, but among the metal oxides alone it was hardly better than predicting no change. Barriers for electrons failed the same check (1.6 eV off, no better than no change), and oxynitrides, the interface's own dipole and the other properties are unchecked.", "properties": {"barrier for holes": {"bar": "missed, with an error in a change of 0.63 eV, where 0.5 was allowed and predicting no change gives 1.03", "least_change_taken_as_resolved": "0.65 eV"}}, "failed": {"barrier for electrons": "an error in a change of 1.63 eV, against a bar of 0.50 and 1.60 for predicting no change"}}, "known_limit": "Against 12 measured cases on GaN and SiC, ten of this method's conduction edges were within about 0.8 eV, as often high as low. MgO's was about 3 eV too low, and that of an oxide of Al and Ti 1.5 eV too high. So a change in the barrier for electrons between insulators was no better than predicting none.", "caveats": ["By our own rule, a cell is partly crystallised if its cations' strongest Bragg peak is over half a perfect crystal's. Glassy ones have 0.15 to 0.4 of it, and some lie between.", "The hybrid's gaps of these glasses can miss those of real films by about 2 eV either way. Silica's is 9.9 eV against a measured 8.9 (Afanas'ev and Stesmans, 2000), and MgO's barriers on GaN are 2.3 eV for holes and 0.1 for electrons, against a measured 1.2 and 2.8 (Supardan and colleagues, 2019)."], "quench_ps": 14.1, "partly_crystallised": false, "strongest_bragg_peak_of_the_cations": 0.17, "barriers_ev": {"electrons": -0.48, "holes": 3.374}, "r2scan_gap_at_one_k_point_ev": 1.789, "largest_force_left_ev_angstrom": 0.069, "structure_from_learned_potential": {"lattice_angstrom": [[9.228, 5.328, 0.0], [-9.228, 5.328, 0.0], [0.0, 0.0, 46.687]], "sites_fractional": [["Si", 0.9983, 0.4927, 0.5882], ["Si", 0.172, 0.8342, 0.5875], ["Si", 0.0024, 0.0017, 0.5872], ["Si", 0.1664, 0.3298, 0.5871], ["Si", 0.3311, 0.6609, 0.5854], ["Si", 0.3295, 0.1601, 0.588], ["Si", 0.5, 0.5055, 0.5862], ["Si", 0.6679, 0.832, 0.5859], ["Si", 0.497, 0.9931, 0.5891], ["Si", 0.6726, 0.3428, 0.5903], ["Si", 0.8349, 0.6676, 0.5871], ["Si", 0.8337, 0.1643, 0.5869], ["C", 0.1645, 0.6629, 0.5743], ["C", 0.3361, 0.9987, 0.5731], ["C", 0.1671, 0.1656, 0.5731], ["C", 0.3312, 0.4965, 0.5724], ["C", 0.4991, 0.8296, 0.5732], ["C", 0.5012, 0.3347, 0.5764], ["C", 0.6691, 0.6666, 0.5726], ["C", 0.8345, 0.9998, 0.573], ["C", 0.6657, 0.1687, 0.5765], ["C", 0.8357, 0.501, 0.574], ["C", 0.0026, 0.8339, 0.5746], ["C", 0.9996, 0.3298, 0.5733], ["Si", 0.1659, 0.666, 0.5334], ["Si", 0.3339, 0.9998, 0.5333], ["Si", 0.1665, 0.1663, 0.5331], ["Si", 0.3328, 0.4992, 0.5326], ["Si", 0.4996, 0.8329, 0.5331], ["Si", 0.5006, 0.3333, 0.5342], ["Si", 0.6672, 0.6666, 0.5327], ["Si", 0.8339, 0.0004, 0.5329], ["Si", 0.666, 0.1675, 0.5344], ["Si", 0.8335, 0.4998, 0.5335], ["Si", 0.0006, 0.8336, 0.5336], ["Si", 0.9999, 0.3326, 0.5332], ["C", 0.1667, 0.5, 0.5197], ["C", 0.3333, 0.8333, 0.5197], ["C", 0.1667, 1.0, 0.5197], ["C", 0.3333, 0.3333, 0.5197], ["C", 0.5, 0.6667, 0.5197], ["C", 0.5, 0.1667, 0.5197], ["C", 0.6667, 0.5, 0.5197], ["C", 0.8333, 0.8333, 0.5197], ["C", 0.6667, 1.0, 0.5197], ["C", 0.8333, 0.3333, 0.5197], ["C", 0.0, 0.6667, 0.5197], ["C", 0.0, 0.1667, 0.5197], ["Si", 0.1667, 0.5, 0.4791], ["Si", 0.3333, 0.8333, 0.4791], ["Si", 0.1667, 1.0, 0.4791], ["Si", 0.3333, 0.3333, 0.4791], ["Si", 0.5, 0.6667, 0.4791], ["Si", 0.5, 0.1667, 0.4791], ["Si", 0.6667, 0.5, 0.4791], ["Si", 0.8333, 0.8333, 0.4791], ["Si", 0.6667, 1.0, 0.4791], ["Si", 0.8333, 0.3333, 0.4791], ["Si", 0.0, 0.6667, 0.4791], ["Si", 0.0, 0.1667, 0.4791], ["C", 0.1667, 0.6667, 0.4656], ["C", 0.3333, 0.0, 0.4656], ["C", 0.1667, 0.1667, 0.4656], ["C", 0.3333, 0.5, 0.4656], ["C", 0.5, 0.8333, 0.4656], ["C", 0.5, 0.3333, 0.4656], ["C", 0.6667, 0.6667, 0.4656], ["C", 0.8333, 0.0, 0.4656], ["C", 0.6667, 0.1667, 0.4656], ["C", 0.8333, 0.5, 0.4656], ["C", 0.0, 0.8333, 0.4656], ["C", 0.0, 0.3333, 0.4656], ["Si", 0.1667, 0.6667, 0.4252], ["Si", 0.3333, 0.0, 0.4252], ["Si", 0.1667, 0.1667, 0.4252], ["Si", 0.3333, 0.5, 0.4252], ["Si", 0.5, 0.8333, 0.4252], ["Si", 0.5, 0.3333, 0.4252], ["Si", 0.6667, 0.6667, 0.4252], ["Si", 0.8333, 0.0, 0.4252], ["Si", 0.6667, 0.1667, 0.4252], ["Si", 0.8333, 0.5, 0.4252], ["Si", 0.0, 0.8333, 0.4252], ["Si", 0.0, 0.3333, 0.4252], ["C", 1.0, 0.5, 0.4118], ["C", 0.1667, 0.8333, 0.4118], ["C", 0.0, 0.0, 0.4118], ["C", 0.1667, 0.3333, 0.4118], ["C", 0.3333, 0.6667, 0.4118], ["C", 0.3333, 0.1667, 0.4118], ["C", 0.5, 0.5, 0.4118], ["C", 0.6667, 0.8333, 0.4118], ["C", 0.5, 1.0, 0.4118], ["C", 0.6667, 0.3333, 0.4118], ["C", 0.8333, 0.6667, 0.4118], ["C", 0.8333, 0.1667, 0.4118], ["Si", 1.0, 0.5, 0.3713], ["Si", 0.1667, 0.8333, 0.3713], ["Si", 0.0, 0.0, 0.3713], ["Si", 0.1667, 0.3333, 0.3713], ["Si", 0.3333, 0.6667, 0.3713], ["Si", 0.3333, 0.1667, 0.3713], ["Si", 0.5, 0.5, 0.3713], ["Si", 0.6667, 0.8333, 0.3713], ["Si", 0.5, 1.0, 0.3713], ["Si", 0.6667, 0.3333, 0.3713], ["Si", 0.8333, 0.6667, 0.3713], ["Si", 0.8333, 0.1667, 0.3713], ["C", 0.1667, 0.6667, 0.3577], ["C", 0.3333, 0.0, 0.3577], ["C", 0.1667, 0.1667, 0.3577], ["C", 0.3333, 0.5, 0.3577], ["C", 0.5, 0.8333, 0.3577], ["C", 0.5, 0.3333, 0.3577], ["C", 0.6667, 0.6667, 0.3577], ["C", 0.8333, 0.0, 0.3577], ["C", 0.6667, 0.1667, 0.3577], ["C", 0.8333, 0.5, 0.3577], ["C", 0.0, 0.8333, 0.3577], ["C", 0.0, 0.3333, 0.3577], ["H", 0.1667, 0.6667, 0.3348], ["H", 0.3333, 0.0, 0.3348], ["H", 0.1667, 0.1667, 0.3348], ["H", 0.3333, 0.5, 0.3348], ["H", 0.5, 0.8333, 0.3348], ["H", 0.5, 0.3333, 0.3348], ["H", 0.6667, 0.6667, 0.3348], ["H", 0.8333, 0.0, 0.3348], ["H", 0.6667, 0.1667, 0.3348], ["H", 0.8333, 0.5, 0.3348], ["H", 0.0, 0.8333, 0.3348], ["H", 0.0, 0.3333, 0.3348], ["Si", 0.0001, 0.5022, 0.0014], ["Si", 0.165, 0.8378, 0.9999], ["Si", 0.0039, 0.0067, 0.0001], ["Si", 0.1668, 0.3349, 0.0005], ["Si", 0.3348, 0.6735, 0.9985], ["Si", 0.3324, 0.1713, 0.9998], ["Si", 0.5042, 0.5055, 0.9992], ["Si", 0.6685, 0.8339, 0.9995], ["Si", 0.5041, 0.0061, 1.0], ["Si", 0.6675, 0.3325, 0.998], ["Si", 0.831, 0.6693, 0.0008], ["Si", 0.8324, 0.1673, 0.9989], ["C", 0.1677, 0.6715, 0.0133], ["C", 0.3341, 0.0033, 0.0128], ["C", 0.1681, 0.1701, 0.0149], ["C", 0.3349, 0.5049, 0.0119], ["C", 0.5024, 0.8374, 0.0128], ["C", 0.5017, 0.3363, 0.0121], ["C", 0.6664, 0.6689, 0.0148], ["C", 0.8345, 0.0016, 0.0127], ["C", 0.668, 0.1693, 0.0136], ["C", 0.8318, 0.5014, 0.0131], ["C", 0.9998, 0.8365, 0.013], ["C", 0.9998, 0.3343, 0.0134], ["Si", 0.1673, 0.6678, 0.0538], ["Si", 0.3335, 0.0007, 0.0536], ["Si", 0.1669, 0.1672, 0.0544], ["Si", 0.3339, 0.5012, 0.0532], ["Si", 0.5006, 0.834, 0.0535], ["Si", 0.5005, 0.3339, 0.0532], ["Si", 0.6663, 0.6669, 0.0543], ["Si", 0.8334, 0.0002, 0.0535], ["Si", 0.6669, 0.1671, 0.0537], ["Si", 0.8323, 0.4997, 0.0537], ["Si", 0.0001, 0.834, 0.0538], ["Si", 0.9997, 0.3329, 0.0538], ["C", 0.1667, 0.5, 0.0673], ["C", 0.3333, 0.8333, 0.0673], ["C", 0.1667, 1.0, 0.0673], ["C", 0.3333, 0.3333, 0.0673], ["C", 0.5, 0.6667, 0.0673], ["C", 0.5, 0.1667, 0.0673], ["C", 0.6667, 0.5, 0.0673], ["C", 0.8333, 0.8333, 0.0673], ["C", 0.6667, 1.0, 0.0673], ["C", 0.8333, 0.3333, 0.0673], ["C", 0.0, 0.6667, 0.0673], ["C", 0.0, 0.1667, 0.0673], ["Si", 0.1667, 0.5, 0.1079], ["Si", 0.3333, 0.8333, 0.1079], ["Si", 0.1667, 1.0, 0.1079], ["Si", 0.3333, 0.3333, 0.1079], ["Si", 0.5, 0.6667, 0.1079], ["Si", 0.5, 0.1667, 0.1079], ["Si", 0.6667, 0.5, 0.1079], ["Si", 0.8333, 0.8333, 0.1079], ["Si", 0.6667, 1.0, 0.1079], ["Si", 0.8333, 0.3333, 0.1079], ["Si", 0.0, 0.6667, 0.1079], ["Si", 0.0, 0.1667, 0.1079], ["C", 0.1667, 0.6667, 0.1214], ["C", 0.3333, 0.0, 0.1214], ["C", 0.1667, 0.1667, 0.1214], ["C", 0.3333, 0.5, 0.1214], ["C", 0.5, 0.8333, 0.1214], ["C", 0.5, 0.3333, 0.1214], ["C", 0.6667, 0.6667, 0.1214], ["C", 0.8333, 0.0, 0.1214], ["C", 0.6667, 0.1667, 0.1214], ["C", 0.8333, 0.5, 0.1214], ["C", 0.0, 0.8333, 0.1214], ["C", 0.0, 0.3333, 0.1214], ["Si", 0.1667, 0.6667, 0.1618], ["Si", 0.3333, 0.0, 0.1618], ["Si", 0.1667, 0.1667, 0.1618], ["Si", 0.3333, 0.5, 0.1618], ["Si", 0.5, 0.8333, 0.1618], ["Si", 0.5, 0.3333, 0.1618], ["Si", 0.6667, 0.6667, 0.1618], ["Si", 0.8333, 0.0, 0.1618], ["Si", 0.6667, 0.1667, 0.1618], ["Si", 0.8333, 0.5, 0.1618], ["Si", 0.0, 0.8333, 0.1618], ["Si", 0.0, 0.3333, 0.1618], ["C", 1.0, 0.5, 0.1752], ["C", 0.1667, 0.8333, 0.1752], ["C", 0.0, 0.0, 0.1752], ["C", 0.1667, 0.3333, 0.1752], ["C", 0.3333, 0.6667, 0.1752], ["C", 0.3333, 0.1667, 0.1752], ["C", 0.5, 0.5, 0.1752], ["C", 0.6667, 0.8333, 0.1752], ["C", 0.5, 1.0, 0.1752], ["C", 0.6667, 0.3333, 0.1752], ["C", 0.8333, 0.6667, 0.1752], ["C", 0.8333, 0.1667, 0.1752], ["Si", 1.0, 0.5, 0.2157], ["Si", 0.1667, 0.8333, 0.2157], ["Si", 0.0, 0.0, 0.2157], ["Si", 0.1667, 0.3333, 0.2157], ["Si", 0.3333, 0.6667, 0.2157], ["Si", 0.3333, 0.1667, 0.2157], ["Si", 0.5, 0.5, 0.2157], ["Si", 0.6667, 0.8333, 0.2157], ["Si", 0.5, 1.0, 0.2157], ["Si", 0.6667, 0.3333, 0.2157], ["Si", 0.8333, 0.6667, 0.2157], ["Si", 0.8333, 0.1667, 0.2157], ["C", 0.1667, 0.6667, 0.2292], ["C", 0.3333, 0.0, 0.2292], ["C", 0.1667, 0.1667, 0.2292], ["C", 0.3333, 0.5, 0.2292], ["C", 0.5, 0.8333, 0.2292], ["C", 0.5, 0.3333, 0.2292], ["C", 0.6667, 0.6667, 0.2292], ["C", 0.8333, 0.0, 0.2292], ["C", 0.6667, 0.1667, 0.2292], ["C", 0.8333, 0.5, 0.2292], ["C", 0.0, 0.8333, 0.2292], ["C", 0.0, 0.3333, 0.2292], ["H", 0.1667, 0.6667, 0.2522], ["H", 0.3333, 0.0, 0.2522], ["H", 0.1667, 0.1667, 0.2522], ["H", 0.3333, 0.5, 0.2522], ["H", 0.5, 0.8333, 0.2522], ["H", 0.5, 0.3333, 0.2522], ["H", 0.6667, 0.6667, 0.2522], ["H", 0.8333, 0.0, 0.2522], ["H", 0.6667, 0.1667, 0.2522], ["H", 0.8333, 0.5, 0.2522], ["H", 0.0, 0.8333, 0.2522], ["H", 0.0, 0.3333, 0.2522], ["Ga", 0.1993, 0.9967, 0.6483], ["O", 0.3889, 0.6955, 0.8767], ["Si", 0.1694, 0.1777, 0.9513], ["O", 0.078, 0.5713, 0.866], ["O", 0.7394, 0.8086, 0.7538], ["O", 0.198, 0.0055, 0.7307], ["Si", 0.6143, 0.6464, 0.7444], ["Ga", 0.4941, 0.2823, 0.8128], ["O", 0.4867, 0.2756, 0.6642], ["O", 0.5046, 0.0117, 0.9642], ["O", 0.8224, 0.1589, 0.9645], ["O", 0.8971, 0.5562, 0.6685], ["O", 0.1725, 0.1838, 0.9175], ["O", 0.0302, 0.0285, 0.9652], ["O", 0.7801, 0.7023, 0.8043], ["Ga", 0.9843, 0.3818, 0.886], ["O", 0.4338, 0.2811, 0.7734], ["O", 0.0675, 0.1381, 0.7722], ["Si", 0.768, 0.5364, 0.6464], ["O", 0.8297, 0.5054, 0.8446], ["O", 0.9595, 0.6397, 0.923], ["Ga", 0.2393, 0.1582, 0.7084], ["O", 0.9719, 0.3244, 0.8172], ["O", 0.326, 0.6452, 0.6211], ["O", 0.2578, 0.8405, 0.913], ["O", 0.2209, 0.6044, 0.7933], ["O", 0.0525, 0.846, 0.6688], ["Ga", 0.813, 0.1226, 0.6963], ["Si", 0.0449, 0.2261, 0.7456], ["Ga", 0.4613, 0.7878, 0.8447], ["O", 0.467, 0.5816, 0.7633], ["Ga", 0.0359, 0.4491, 0.7855], ["O", 0.0784, 0.7839, 0.7695], ["O", 0.704, 0.3823, 0.6264], ["Si", 0.9833, 0.5104, 0.9336], ["Ga", 0.7605, 0.9758, 0.7657], ["O", 0.6092, 0.9823, 0.8524], ["O", 0.9987, 0.0062, 0.6226], ["Ga", 0.8298, 0.9805, 0.6384], ["O", 0.6352, 0.0837, 0.9085], ["O", 0.3175, 0.8628, 0.7507], ["O", 0.3603, 0.4551, 0.6656], ["Ga", 0.9094, 0.6554, 0.7906], ["Si", 0.9879, 0.6415, 0.8503], ["O", 0.425, 0.3509, 0.7103], ["O", 0.6775, 0.8343, 0.6204], ["O", 0.6268, 0.2155, 0.8162], ["O", 0.6124, 0.0218, 0.7692], ["O", 0.501, 0.539, 0.6206], ["O", 0.8263, 0.6628, 0.6224], ["O", 0.0014, 0.5026, 0.967], ["Ga", 0.0801, 0.8343, 0.9268], ["O", 0.8179, 0.6781, 0.9659], ["O", 0.9872, 0.4692, 0.6226], ["O", 0.172, 0.3385, 0.6216], ["O", 0.6024, 0.9683, 0.7097], ["Si", 0.6742, 0.6713, 0.9506], ["O", 0.67, 0.8124, 0.9645], ["Ga", 0.8295, 0.9541, 0.8408], ["O", 0.9867, 0.2684, 0.673], ["Si", 0.4873, 0.4122, 0.6774], ["Si", 0.6475, 0.6349, 0.8269], ["O", 0.1725, 0.8492, 0.9639], ["O", 0.9804, 0.9156, 0.9091], ["O", 0.7609, 0.9947, 0.8073], ["O", 0.5311, 0.529, 0.9643], ["O", 0.8749, 0.4692, 0.7884], ["Ga", 0.0945, 0.2707, 0.8353], ["O", 0.1894, 0.6842, 0.6685], ["Si", 0.421, 0.5975, 0.642], ["O", 0.0698, 0.7174, 0.7147], ["O", 0.0679, 0.7179, 0.82], ["O", 0.6697, 0.3197, 0.9634], ["O", 0.4773, 0.7398, 0.6622], ["O", 0.4046, 0.8743, 0.8155], ["O", 0.1458, 0.2507, 0.7191], ["O", 0.3352, 0.6936, 0.9638], ["O", 0.7249, 0.7557, 0.8545], ["O", 0.8717, 0.1155, 0.7359], ["O", 0.0621, 0.3795, 0.7534], ["Ga", 0.2347, 0.7865, 0.7933], ["O", 0.1652, 0.316, 0.9656], ["Ga", 0.8132, 0.3462, 0.8275], ["Si", 0.1607, 0.8432, 0.7375], ["O", 0.028, 0.0728, 0.8449], ["Ga", 0.2409, 0.1935, 0.7893], ["Ga", 0.1549, 0.2831, 0.6584], ["O", 0.3101, 0.1332, 0.8186], ["Ga", 0.8265, 0.7531, 0.8905], ["O", 0.3117, 0.1746, 0.9648], ["Ga", 0.5011, 0.0037, 0.7376], ["Ga", 0.0364, 0.1014, 0.8892], ["Ga", 0.8817, 0.3199, 0.6474], ["Ga", 0.2313, 0.6756, 0.8932], ["O", 0.5723, 0.6584, 0.7115], ["O", 0.0925, 0.3005, 0.8745], ["O", 0.8258, 0.021, 0.8814], ["O", 0.8088, 0.2496, 0.865], ["Ga", 0.5962, 0.0301, 0.8091], ["O", 0.4891, 0.9679, 0.6232], ["O", 0.5636, 0.4621, 0.8291], ["O", 0.1847, 0.1394, 0.6713], ["O", 0.683, 0.6679, 0.9164], ["O", 0.1904, 0.8413, 0.6221], ["O", 0.3604, 0.983, 0.6718], ["Si", 0.0565, 0.704, 0.6787], ["Ga", 0.7035, 0.1939, 0.9416], ["Ga", 0.6074, 0.8148, 0.6916], ["O", 0.2491, 0.3609, 0.8094], ["O", 0.1249, 0.519, 0.9168], ["Ga", 0.3396, 0.8277, 0.6471], ["O", 0.7906, 0.9577, 0.6768], ["O", 0.7295, 0.2145, 0.6751], ["Ga", 0.3469, 0.8558, 0.9481], ["O", 0.6472, 0.544, 0.6676], ["O", 0.3067, 0.1406, 0.6217], ["O", 0.8633, 0.3568, 0.9188], ["O", 0.5129, 0.6743, 0.8207], ["O", 0.5344, 0.1789, 0.7225], ["Ga", 0.5399, 0.3431, 0.7401], ["Si", 0.7125, 0.086, 0.8791], ["Ga", 0.3617, 0.5485, 0.7944], ["O", 0.8354, 0.1541, 0.6227], ["O", 0.9741, 0.7542, 0.8701], ["O", 0.6771, 0.5327, 0.7462], ["Ga", 0.532, 0.1477, 0.6792]]}, "structure_after_r2scan": {"lattice_angstrom": [[9.228, 5.328, 0.0], [-9.228, 5.328, 0.0], [0.0, 0.0, 46.687]], "sites_fractional": [["Si", 0.9968, 0.4913, 0.5882], ["Si", 0.1703, 0.8329, 0.5874], ["Si", 0.9998, 0.9988, 0.5858], ["Si", 0.1651, 0.3288, 0.5869], ["Si", 0.3308, 0.6598, 0.5859], ["Si", 0.3271, 0.1586, 0.5879], ["Si", 0.4988, 0.5032, 0.586], ["Si", 0.6655, 0.8297, 0.5856], ["Si", 0.4946, 0.9918, 0.5893], ["Si", 0.6706, 0.34, 0.5899], ["Si", 0.8326, 0.6648, 0.5869], ["Si", 0.8329, 0.1637, 0.5866], ["C", 0.164, 0.6619, 0.5748], ["C", 0.3346, 0.9977, 0.5731], ["C", 0.1651, 0.1642, 0.573], ["C", 0.3304, 0.4955, 0.5726], ["C", 0.4977, 0.8289, 0.5735], ["C", 0.4992, 0.3324, 0.5764], ["C", 0.6676, 0.6649, 0.5726], ["C", 0.8325, 0.9983, 0.573], ["C", 0.6644, 0.1665, 0.5767], ["C", 0.8343, 0.4992, 0.5739], ["C", 0.0006, 0.8315, 0.5743], ["C", 0.9987, 0.3289, 0.5733], ["Si", 0.1659, 0.6657, 0.5336], ["Si", 0.3338, 0.9995, 0.5333], ["Si", 0.1662, 0.1663, 0.533], ["Si", 0.3326, 0.499, 0.5327], ["Si", 0.4992, 0.8326, 0.5332], ["Si", 0.5001, 0.3329, 0.5341], ["Si", 0.6669, 0.6663, 0.5327], ["Si", 0.8335, 0.0002, 0.5327], ["Si", 0.6657, 0.1671, 0.5342], ["Si", 0.8333, 0.4996, 0.5334], ["Si", 0.0003, 0.833, 0.5333], ["Si", 0.9998, 0.3325, 0.5331], ["C", 0.1667, 0.5, 0.5197], ["C", 0.3333, 0.8333, 0.5197], ["C", 0.1667, 1.0, 0.5197], ["C", 0.3333, 0.3333, 0.5197], ["C", 0.5, 0.6667, 0.5197], ["C", 0.5, 0.1667, 0.5197], ["C", 0.6667, 0.5, 0.5197], ["C", 0.8333, 0.8333, 0.5197], ["C", 0.6667, 1.0, 0.5197], ["C", 0.8333, 0.3333, 0.5197], ["C", 0.0, 0.6667, 0.5197], ["C", 0.0, 0.1667, 0.5197], ["Si", 0.1667, 0.5, 0.4791], ["Si", 0.3333, 0.8333, 0.4791], ["Si", 0.1667, 1.0, 0.4791], ["Si", 0.3333, 0.3333, 0.4791], ["Si", 0.5, 0.6667, 0.4791], ["Si", 0.5, 0.1667, 0.4791], ["Si", 0.6667, 0.5, 0.4791], ["Si", 0.8333, 0.8333, 0.4791], ["Si", 0.6667, 1.0, 0.4791], ["Si", 0.8333, 0.3333, 0.4791], ["Si", 0.0, 0.6667, 0.4791], ["Si", 0.0, 0.1667, 0.4791], ["C", 0.1667, 0.6667, 0.4656], ["C", 0.3333, 0.0, 0.4656], ["C", 0.1667, 0.1667, 0.4656], ["C", 0.3333, 0.5, 0.4656], ["C", 0.5, 0.8333, 0.4656], ["C", 0.5, 0.3333, 0.4656], ["C", 0.6667, 0.6667, 0.4656], ["C", 0.8333, 0.0, 0.4656], ["C", 0.6667, 0.1667, 0.4656], ["C", 0.8333, 0.5, 0.4656], ["C", 0.0, 0.8333, 0.4656], ["C", 0.0, 0.3333, 0.4656], ["Si", 0.1667, 0.6667, 0.4252], ["Si", 0.3333, 0.0, 0.4252], ["Si", 0.1667, 0.1667, 0.4252], ["Si", 0.3333, 0.5, 0.4252], ["Si", 0.5, 0.8333, 0.4252], ["Si", 0.5, 0.3333, 0.4252], ["Si", 0.6667, 0.6667, 0.4252], ["Si", 0.8333, 0.0, 0.4252], ["Si", 0.6667, 0.1667, 0.4252], ["Si", 0.8333, 0.5, 0.4252], ["Si", 0.0, 0.8333, 0.4252], ["Si", 0.0, 0.3333, 0.4252], ["C", 1.0, 0.5, 0.4118], ["C", 0.1667, 0.8333, 0.4118], ["C", 0.0, 0.0, 0.4118], ["C", 0.1667, 0.3333, 0.4118], ["C", 0.3333, 0.6667, 0.4118], ["C", 0.3333, 0.1667, 0.4118], ["C", 0.5, 0.5, 0.4118], ["C", 0.6667, 0.8333, 0.4118], ["C", 0.5, 1.0, 0.4118], ["C", 0.6667, 0.3333, 0.4118], ["C", 0.8333, 0.6667, 0.4118], ["C", 0.8333, 0.1667, 0.4118], ["Si", 1.0, 0.5, 0.3713], ["Si", 0.1667, 0.8333, 0.3713], ["Si", 0.0, 0.0, 0.3713], ["Si", 0.1667, 0.3333, 0.3713], ["Si", 0.3333, 0.6667, 0.3713], ["Si", 0.3333, 0.1667, 0.3713], ["Si", 0.5, 0.5, 0.3713], ["Si", 0.6667, 0.8333, 0.3713], ["Si", 0.5, 1.0, 0.3713], ["Si", 0.6667, 0.3333, 0.3713], ["Si", 0.8333, 0.6667, 0.3713], ["Si", 0.8333, 0.1667, 0.3713], ["C", 0.1667, 0.6667, 0.3577], ["C", 0.3333, 0.0, 0.3577], ["C", 0.1667, 0.1667, 0.3577], ["C", 0.3333, 0.5, 0.3577], ["C", 0.5, 0.8333, 0.3577], ["C", 0.5, 0.3333, 0.3577], ["C", 0.6667, 0.6667, 0.3577], ["C", 0.8333, 0.0, 0.3577], ["C", 0.6667, 0.1667, 0.3577], ["C", 0.8333, 0.5, 0.3577], ["C", 0.0, 0.8333, 0.3577], ["C", 0.0, 0.3333, 0.3577], ["H", 0.1667, 0.6667, 0.3348], ["H", 0.3333, 0.0, 0.3348], ["H", 0.1667, 0.1667, 0.3348], ["H", 0.3333, 0.5, 0.3348], ["H", 0.5, 0.8333, 0.3348], ["H", 0.5, 0.3333, 0.3348], ["H", 0.6667, 0.6667, 0.3348], ["H", 0.8333, 0.0, 0.3348], ["H", 0.6667, 0.1667, 0.3348], ["H", 0.8333, 0.5, 0.3348], ["H", 0.0, 0.8333, 0.3348], ["H", 0.0, 0.3333, 0.3348], ["Si", 0.9991, 0.5018, 0.0014], ["Si", 0.1646, 0.8366, 0.0004], ["Si", 0.0032, 0.0052, 0.0002], ["Si", 0.1662, 0.3342, 0.0004], ["Si", 0.334, 0.6721, 0.9986], ["Si", 0.3322, 0.1705, 0.9998], ["Si", 0.5036, 0.5041, 0.9993], ["Si", 0.6677, 0.8329, 0.9996], ["Si", 0.5036, 0.0051, 0.0001], ["Si", 0.6667, 0.3316, 0.9981], ["Si", 0.831, 0.6685, 0.0009], ["Si", 0.8321, 0.1664, 0.999], ["C", 0.1669, 0.6701, 0.0133], ["C", 0.3339, 0.0027, 0.0127], ["C", 0.1675, 0.1694, 0.0148], ["C", 0.3344, 0.5038, 0.0117], ["C", 0.502, 0.8365, 0.0127], ["C", 0.5012, 0.3354, 0.0121], ["C", 0.6662, 0.6681, 0.0147], ["C", 0.8342, 0.0007, 0.0125], ["C", 0.6677, 0.1684, 0.0135], ["C", 0.8314, 0.5009, 0.013], ["C", 0.9994, 0.8357, 0.013], ["C", 0.9996, 0.3342, 0.0131], ["Si", 0.167, 0.6674, 0.0538], ["Si", 0.3336, 0.0006, 0.0537], ["Si", 0.1668, 0.1671, 0.0543], ["Si", 0.3337, 0.5009, 0.0532], ["Si", 0.5006, 0.8338, 0.0535], ["Si", 0.5004, 0.3337, 0.0533], ["Si", 0.6663, 0.6667, 0.0543], ["Si", 0.8333, 1.0, 0.0535], ["Si", 0.6668, 0.1669, 0.0537], ["Si", 0.8321, 0.4996, 0.0537], ["Si", 0.9998, 0.8337, 0.0539], ["Si", 0.9996, 0.3329, 0.0537], ["C", 0.1667, 0.5, 0.0673], ["C", 0.3333, 0.8333, 0.0673], ["C", 0.1667, 1.0, 0.0673], ["C", 0.3333, 0.3333, 0.0673], ["C", 0.5, 0.6667, 0.0673], ["C", 0.5, 0.1667, 0.0673], ["C", 0.6667, 0.5, 0.0673], ["C", 0.8333, 0.8333, 0.0673], ["C", 0.6667, 1.0, 0.0673], ["C", 0.8333, 0.3333, 0.0673], ["C", 0.0, 0.6667, 0.0673], ["C", 0.0, 0.1667, 0.0673], ["Si", 0.1667, 0.5, 0.1079], ["Si", 0.3333, 0.8333, 0.1079], ["Si", 0.1667, 1.0, 0.1079], ["Si", 0.3333, 0.3333, 0.1079], ["Si", 0.5, 0.6667, 0.1079], ["Si", 0.5, 0.1667, 0.1079], ["Si", 0.6667, 0.5, 0.1079], ["Si", 0.8333, 0.8333, 0.1079], ["Si", 0.6667, 1.0, 0.1079], ["Si", 0.8333, 0.3333, 0.1079], ["Si", 0.0, 0.6667, 0.1079], ["Si", 0.0, 0.1667, 0.1079], ["C", 0.1667, 0.6667, 0.1214], ["C", 0.3333, 0.0, 0.1214], ["C", 0.1667, 0.1667, 0.1214], ["C", 0.3333, 0.5, 0.1214], ["C", 0.5, 0.8333, 0.1214], ["C", 0.5, 0.3333, 0.1214], ["C", 0.6667, 0.6667, 0.1214], ["C", 0.8333, 0.0, 0.1214], ["C", 0.6667, 0.1667, 0.1214], ["C", 0.8333, 0.5, 0.1214], ["C", 0.0, 0.8333, 0.1214], ["C", 0.0, 0.3333, 0.1214], ["Si", 0.1667, 0.6667, 0.1618], ["Si", 0.3333, 0.0, 0.1618], ["Si", 0.1667, 0.1667, 0.1618], ["Si", 0.3333, 0.5, 0.1618], ["Si", 0.5, 0.8333, 0.1618], ["Si", 0.5, 0.3333, 0.1618], ["Si", 0.6667, 0.6667, 0.1618], ["Si", 0.8333, 0.0, 0.1618], ["Si", 0.6667, 0.1667, 0.1618], ["Si", 0.8333, 0.5, 0.1618], ["Si", 0.0, 0.8333, 0.1618], ["Si", 0.0, 0.3333, 0.1618], ["C", 1.0, 0.5, 0.1752], ["C", 0.1667, 0.8333, 0.1752], ["C", 0.0, 0.0, 0.1752], ["C", 0.1667, 0.3333, 0.1752], ["C", 0.3333, 0.6667, 0.1752], ["C", 0.3333, 0.1667, 0.1752], ["C", 0.5, 0.5, 0.1752], ["C", 0.6667, 0.8333, 0.1752], ["C", 0.5, 1.0, 0.1752], ["C", 0.6667, 0.3333, 0.1752], ["C", 0.8333, 0.6667, 0.1752], ["C", 0.8333, 0.1667, 0.1752], ["Si", 1.0, 0.5, 0.2157], ["Si", 0.1667, 0.8333, 0.2157], ["Si", 0.0, 0.0, 0.2157], ["Si", 0.1667, 0.3333, 0.2157], ["Si", 0.3333, 0.6667, 0.2157], ["Si", 0.3333, 0.1667, 0.2157], ["Si", 0.5, 0.5, 0.2157], ["Si", 0.6667, 0.8333, 0.2157], ["Si", 0.5, 1.0, 0.2157], ["Si", 0.6667, 0.3333, 0.2157], ["Si", 0.8333, 0.6667, 0.2157], ["Si", 0.8333, 0.1667, 0.2157], ["C", 0.1667, 0.6667, 0.2292], ["C", 0.3333, 0.0, 0.2292], ["C", 0.1667, 0.1667, 0.2292], ["C", 0.3333, 0.5, 0.2292], ["C", 0.5, 0.8333, 0.2292], ["C", 0.5, 0.3333, 0.2292], ["C", 0.6667, 0.6667, 0.2292], ["C", 0.8333, 0.0, 0.2292], ["C", 0.6667, 0.1667, 0.2292], ["C", 0.8333, 0.5, 0.2292], ["C", 0.0, 0.8333, 0.2292], ["C", 0.0, 0.3333, 0.2292], ["H", 0.1667, 0.6667, 0.2522], ["H", 0.3333, 0.0, 0.2522], ["H", 0.1667, 0.1667, 0.2522], ["H", 0.3333, 0.5, 0.2522], ["H", 0.5, 0.8333, 0.2522], ["H", 0.5, 0.3333, 0.2522], ["H", 0.6667, 0.6667, 0.2522], ["H", 0.8333, 0.0, 0.2522], ["H", 0.6667, 0.1667, 0.2522], ["H", 0.8333, 0.5, 0.2522], ["H", 0.0, 0.8333, 0.2522], ["H", 0.0, 0.3333, 0.2522], ["Ga", 0.1504, 0.9852, 0.6425], ["O", 0.3825, 0.6899, 0.8766], ["Si", 0.1688, 0.1754, 0.9516], ["O", 0.0755, 0.5663, 0.8661], ["O", 0.7402, 0.8022, 0.7551], ["O", 0.2015, 0.9978, 0.7301], ["Si", 0.616, 0.6407, 0.7451], ["Ga", 0.4964, 0.2771, 0.8132], ["O", 0.4769, 0.2564, 0.6645], ["O", 0.5043, 0.011, 0.964], ["O", 0.8221, 0.1578, 0.9644], ["O", 0.8966, 0.5537, 0.6682], ["O", 0.1693, 0.179, 0.9175], ["O", 0.0298, 0.0251, 0.965], ["O", 0.7805, 0.6942, 0.8045], ["Ga", 0.9814, 0.377, 0.8867], ["O", 0.4336, 0.2762, 0.7741], ["O", 0.0718, 0.1272, 0.7729], ["Si", 0.7671, 0.5299, 0.6458], ["O", 0.8298, 0.4986, 0.8435], ["O", 0.9572, 0.638, 0.9218], ["Ga", 0.2372, 0.1447, 0.7067], ["O", 0.9714, 0.3164, 0.8171], ["O", 0.3294, 0.6437, 0.6217], ["O", 0.2549, 0.8366, 0.9134], ["O", 0.2215, 0.5968, 0.7933], ["O", 0.0513, 0.845, 0.6697], ["Ga", 0.8196, 0.1194, 0.6973], ["Si", 0.0504, 0.2161, 0.7465], ["Ga", 0.4596, 0.783, 0.845], ["O", 0.4669, 0.5756, 0.7635], ["Ga", 0.0368, 0.4413, 0.7853], ["O", 0.0788, 0.775, 0.7687], ["O", 0.7002, 0.3771, 0.6261], ["Si", 0.9774, 0.5068, 0.9335], ["Ga", 0.7545, 0.9689, 0.7652], ["O", 0.6046, 0.9774, 0.8527], ["O", 0.9925, 0.9956, 0.6221], ["Ga", 0.8233, 0.9792, 0.638], ["O", 0.6358, 0.0776, 0.9089], ["O", 0.3179, 0.8536, 0.7503], ["O", 0.3615, 0.4477, 0.6654], ["Ga", 0.9095, 0.6482, 0.7901], ["Si", 0.9869, 0.6356, 0.8497], ["O", 0.4246, 0.3405, 0.7101], ["O", 0.6742, 0.8321, 0.6203], ["O", 0.6287, 0.21, 0.8154], ["O", 0.6068, 0.0129, 0.7693], ["O", 0.5016, 0.5351, 0.6207], ["O", 0.8244, 0.6587, 0.6223], ["O", 0.9988, 0.5054, 0.9667], ["Ga", 0.0778, 0.8315, 0.9286], ["O", 0.8185, 0.6778, 0.9658], ["O", 0.9831, 0.4656, 0.6227], ["O", 0.1673, 0.3334, 0.6216], ["O", 0.6225, 0.9626, 0.7131], ["Si", 0.6731, 0.6695, 0.951], ["O", 0.668, 0.8103, 0.9644], ["Ga", 0.8309, 0.9471, 0.8407], ["O", 0.9918, 0.2683, 0.6737], ["Si", 0.4843, 0.3985, 0.677], ["Si", 0.6477, 0.6299, 0.8271], ["O", 0.1725, 0.8474, 0.9642], ["O", 0.9811, 0.9093, 0.9086], ["O", 0.7588, 0.9869, 0.8075], ["O", 0.5308, 0.5265, 0.9643], ["O", 0.8779, 0.4635, 0.7874], ["Ga", 0.0937, 0.2655, 0.836], ["O", 0.1868, 0.6826, 0.6669], ["Si", 0.4246, 0.5959, 0.6421], ["O", 0.0696, 0.7102, 0.7141], ["O", 0.0683, 0.7114, 0.8194], ["O", 0.6679, 0.3177, 0.9634], ["O", 0.4826, 0.733, 0.6634], ["O", 0.4032, 0.867, 0.8153], ["O", 0.1467, 0.2367, 0.7194], ["O", 0.3338, 0.6914, 0.9638], ["O", 0.7249, 0.7498, 0.8545], ["O", 0.8769, 0.1118, 0.7371], ["O", 0.074, 0.3718, 0.7545], ["Ga", 0.2349, 0.778, 0.7929], ["O", 0.1639, 0.3137, 0.9654], ["Ga", 0.8133, 0.3373, 0.8277], ["Si", 0.1624, 0.835, 0.7369], ["O", 0.0289, 0.0679, 0.8451], ["Ga", 0.2431, 0.1872, 0.7905], ["Ga", 0.1593, 0.2852, 0.6585], ["O", 0.3134, 0.1266, 0.8193], ["Ga", 0.8281, 0.7426, 0.8913], ["O", 0.3115, 0.1734, 0.9647], ["Ga", 0.5001, 0.9942, 0.7361], ["Ga", 0.0341, 0.0944, 0.8895], ["Ga", 0.8868, 0.3172, 0.6478], ["Ga", 0.2275, 0.672, 0.8939], ["O", 0.5792, 0.6537, 0.712], ["O", 0.0875, 0.2939, 0.8748], ["O", 0.8245, 0.0153, 0.8807], ["O", 0.8062, 0.2436, 0.8651], ["Ga", 0.5946, 0.023, 0.8091], ["O", 0.4829, 0.9691, 0.6238], ["O", 0.5627, 0.4568, 0.8292], ["O", 0.175, 0.1309, 0.6701], ["O", 0.683, 0.6661, 0.9166], ["O", 0.1834, 0.8432, 0.6223], ["O", 0.3949, 0.9615, 0.6811], ["Si", 0.0552, 0.701, 0.6782], ["Ga", 0.6979, 0.1876, 0.9425], ["Ga", 0.6133, 0.8104, 0.6922], ["O", 0.2497, 0.3545, 0.8104], ["O", 0.1192, 0.514, 0.9169], ["Ga", 0.3428, 0.837, 0.6493], ["O", 0.7952, 0.9561, 0.6766], ["O", 0.7374, 0.2137, 0.676], ["Ga", 0.3461, 0.8532, 0.9485], ["O", 0.644, 0.5292, 0.6675], ["O", 0.298, 0.1355, 0.6215], ["O", 0.8578, 0.3534, 0.9187], ["O", 0.5121, 0.6684, 0.8212], ["O", 0.546, 0.1786, 0.7238], ["Ga", 0.5394, 0.3359, 0.7406], ["Si", 0.7105, 0.0796, 0.8794], ["Ga", 0.3621, 0.541, 0.7949], ["O", 0.8368, 0.1522, 0.6228], ["O", 0.9695, 0.7498, 0.8681], ["O", 0.6763, 0.5252, 0.7472], ["Ga", 0.5409, 0.1452, 0.6807]]}, "definitions": "The barrier for holes is the channel's valence edge less the insulator's, and that for electrons is the insulator's conduction edge less the channel's. By our own rule, the glass's valence edge passes over one filled level for every 20 anions, which in oxides usually puts it 0.2 to 0.7 eV under the highest, and with nitrogen can put it further. Its conduction edge passes over up to as many empty levels that are spread over fewer than ten atoms.", "run_times": ["r²SCAN and HSE06 on the channel's crystal (8 atoms): 8 s on 16 vCPUs (Intel Xeon).", "melt, quench and vibrations of the glass with PET-MAD, 6 runs (122 atoms): 1,129 to 1,487 s each on 4 vCPUs (Intel Xeon).", "r²SCAN relaxation of the glass in the DFT code, 6 runs (122 atoms): 143 to 1,063 s each on 16 vCPUs (AMD EPYC, Intel Xeon).", "levels of the glass in the DFT code, once with HSE06 and twice with dielectric-dependent PBE0, 6 runs (122 atoms): 358 to 1,308 s each on 16 vCPUs (AMD EPYC, Intel Xeon).", "melt and quench of the insulator on the channel with PET-MAD, 10 runs (294 atoms): 701 to 1,653 s each on 16 vCPUs (AMD EPYC, Intel Xeon).", "r²SCAN relaxation of the stack in the DFT code, 10 runs (390 atoms): 196 to 499 s each on 16 vCPUs (AMD EPYC, Intel Xeon)."]}